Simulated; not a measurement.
{"step": "CH3CH2CHCH2* → CH3CHCHCH2* + H*", "face": "Mo(110)", "about": "Part of a network of reactions for the thermal atomic layer deposition of Mo on itself. The slab was cut from the crystal at rev-vdW-DF2's lattice (a = 3.149 Å), and is 6.7 Å thick, with its lowest 50% of atoms held. In rev-vdW-DF2's tests of this slab with Cl, CO and an adatom, a finer k-mesh than the energies' moved an energy of adsorption by up to 0.03 eV (1.5%), a wider cell (where the site was the same) by 0.02 eV (0.8%), and more held layers by 0.02 eV (0.9%), where the percentages are of those energies' mean size. ", "method": "Plane-wave PAW DFT in our DFT code. rev-vdW-DF2 made the structures and vibrations, from starts that learned potentials proposed, and r²SCAN+rVV10, optB88-vdW and RPBE are single points on those structures. optB88-vdW is close kin to rev-vdW-DF2, so their agreement shows little, and RPBE has no dispersion, so it binds large fragments too weakly. A star marks what is adsorbed. Each fragment is alone in its cell on a clean face, where a film that grows is crowded and rough. Energies are electronic, with no zero-point energy unless they say so. The slab is Mo64, with its lowest 32 atoms held, in a cell of 1.12 nm² by 25 Å, with a dipole correction. Its k-mesh is 2×2 shifted for structures and 3×3 for energies, which are extrapolated from a Gaussian smearing of 0.2 eV. Each energy had a search for lower electronic states. rev-vdW-DF2's also tested for a magnet, and the other methods have spin only where it found one. Wavenumbers are with the slab held still, so by the reduced mass the stretch of a bond to one of its atoms is too low, by up to about half where that atom is much the lighter. Reactants and products are each at their lowest found, and apart, from runs that aren't among those timed here. Free molecules and solids were relaxed in rev-vdW-DF2 too, in cells and meshes of their own, and each method has one cutoff for them and the slab. Atoms count as bonded within 1.22 times the sum of their covalent radii plus 0.1 Å, and hollows of different stacking aren't told apart.", "search": "The learned potential PET-MAD began 18 scans and 40 guesses with the bonds half made, and refined the lowest, which it also tried at 24 other places. Another learned potential climbed from 32 copies of the lowest tops. DFT tried 3 of the lowest paths, and a lower one may exist. Moves between sites and conformers are taken to be faster than the step. One calculator jumped between all these structures, which is the likely cause of any warning on its trajectory's energy.", "known_errors": ["Against 15 barriers of small molecules on Ru, Rh, Ir and NiAl, derived from measurements (three are those of functionals that match molecular beams, one of them RPBE), the mean absolute error was 0.41 eV (46% of the mean size) in rev-vdW-DF2, 0.50 (55%) in r²SCAN+rVV10, 0.35 (39%) in optB88-vdW and 0.16 (18%) in RPBE. On average rev-vdW-DF2 put the 7 from the gas 0.56 eV (77%) too low, the 5 splittings on the surface 0.29 eV (31%) too low and the 3 recombinations 0.28 eV (22%) too high. In rev-vdW-DF2, 29 differences between them of over 0.2 eV (0.87 on average) were 58% off, and 86% had the right sign. So rev-vdW-DF2 missed our pass mark (0.2 eV and 25%, with differences under 50% off and 85% right in sign). RPBE met it. Trends between faces are barely tested. No measured case had a halogen, a precursor or a large ligand, or was on Mo or a silicide.", "A random 162 steps were searched again on PET-MAD alone, about three times as hard and from another seed. In rev-vdW-DF2 its top was over 0.1 eV lower (about 14% of a typical barrier) in 24, and that much higher in 11. Only 10 of the lower ones were converged saddles that lead to the products, and those were at most 0.5 eV lower.", "As a test of the program alone, VASP made r²SCAN+rVV10 single points on the same structures for 1099 steps of smaller fragments without spin. Its barriers differed from our DFT code's by a mean 0.004 eV (0.6% of their mean size), and by at most 0.03."], "outcome": "The top is a saddle that was converged on DFT's forces, with a negative curvature along its mode. DFT relaxations from its two sides gave the structures before and after it. Those could stop at 0.05 eV/Å, so either may be a shelf and no true minimum.", "top_above_the_reactants_eV": {"rev-vdW-DF2": 0.37, "r²SCAN+rVV10": 0.39, "optB88-vdW": 0.42, "RPBE": 0.43, "range": "0.06 eV, 15% of their mean size (0.05 eV without RPBE)"}, "top_above_the_free_molecule_eV": {"rev-vdW-DF2": -1.52, "r²SCAN+rVV10": -1.77, "optB88-vdW": -1.35, "RPBE": -0.21, "range": "1.56 eV, 129% of their mean size (0.42 eV without RPBE)", "signs": "agree"}, "reaction_energy_eV": {"rev-vdW-DF2": -0.6, "r²SCAN+rVV10": -0.68, "optB88-vdW": -0.5, "RPBE": -0.37, "range": "0.31 eV, 58% of their mean size (0.18 eV without RPBE)", "signs": "agree"}, "rates": {"about": "By transition-state theory, at kT/h over the highest in free energy of the top and the two sides, with no tunnelling, diffusion or count of equivalent paths. Where two fragments meet, a constant is per site, and is to be multiplied by both coverages. The adsorbate's atoms vibrate harmonically on a rigid slab, with imaginary modes and those under 50 cm⁻¹ raised to that, which understates the entropy of what is loosely bound.", "°C": [200, 300, 400], "forward": {"rev-vdW-DF2_zero_point_change_to_the_top_eV": -0.16, "rev-vdW-DF2_prefactor_over_the_top_at_300_°C_per_s": "2.3e+13", "log10_rate_constant_per_s": {"rev-vdW-DF2": [11.0, 11.5, 11.9], "r²SCAN+rVV10": [10.8, 11.3, 11.7], "optB88-vdW": [10.4, 11.0, 11.5], "RPBE": [10.3, 10.9, 11.4], "range": [0.7, 0.6, 0.5], "range_without_RPBE": [0.6, 0.5, 0.4]}}, "backward": {"rev-vdW-DF2_zero_point_change_to_the_top_eV": -0.01, "rev-vdW-DF2_prefactor_over_the_top_at_300_°C_per_s": "8.0e+13", "log10_rate_constant_per_s": {"rev-vdW-DF2": [3.6, 5.5, 6.8], "r²SCAN+rVV10": [2.5, 4.6, 6.0], "optB88-vdW": [4.0, 5.8, 7.1], "RPBE": [5.3, 6.9, 8.1], "range": [2.8, 2.3, 2.1], "range_without_RPBE": [1.5, 1.2, 1.1]}}, "from_the_gas": {"about": "Of an ideal gas that is trapped at every collision, and then either leaves or takes this step, on 15 sites a nm².", "collisions_per_site_and_s_at_10_Pa": [11000.0, 9800.0, 9000.0], "log10_chance_per_collision": {"rev-vdW-DF2": [0.0, 0.0, 0.0], "r²SCAN+rVV10": [0.0, 0.0, 0.0], "optB88-vdW": [0.0, 0.0, 0.0], "RPBE": [-0.8, -1.3, -1.7], "range": [0.8, 1.3, 1.7], "range_without_RPBE": [0.0, 0.0, 0.0]}}}, "in_rev-vdW-DF2": {"apart": {"CH3CH2CHCH2*": "C to 3 Mo; H to 1 Mo (×2); C to 2 Mo", "CH3CHCHCH2*": "C to 3 Mo; H to 1 Mo (×3); C to 1 Mo; C to 2 Mo", "H*": "H to 3 Mo"}, "along_the_path": {"before": {"eV_against_the_top_on_the_structures_mesh": -0.3, "parting_C6–H8_Å": 1.15, "bonded": "C to 2 Mo; H to 1 Mo (×3); C to 3 Mo; C to 1 Mo"}, "top": {"eV_against_the_top_on_the_structures_mesh": 0.0, "parting_C6–H8_Å": 1.55, "bonded": "C to 2 Mo (×2); C to 1 Mo; H to 1 Mo"}, "after": {"eV_against_the_top_on_the_structures_mesh": -0.52, "parting_C6–H8_Å": 2.54, "bonded": "C to 2 Mo (×2); H to 1 Mo; C to 1 Mo; H to 3 Mo"}}, "at_the_top": {"bonds_to_the_slab_Å": {"C1–Mo(s)": [2.27, 2.44], "C4–Mo(s)": [2.33, 2.36], "C6–Mo(s)": [2.38], "H8–Mo(s)": [1.8]}, "own_bonds_Å": {"C1–C4": 1.51, "C4–C6": 1.46, "C6–C9": 1.52}, "bader_charge_e": -0.89, "bader_charges_e": {"C1": -0.43, "C4": -0.32, "C6": -0.09, "C9": 0.03}, "work_function_eV": {"clean": 4.84, "with_it": 4.14}, "d_band_centre_of_the_bonded_atoms_when_clean_eV": -0.21, "largest_move_of_a_slab_atom_Å": 0.16, "wavenumbers_cm-1": "901i 59 84 142 197 212 278 313 374 393 432 449 561 824 880 958 980 997 1019 1072 1103 1165 1217 1297 1322 1354 1422 1433 1720 2625 2687 2883 2918 2975 2991 3002", "structure_Å": "C1 0.00 0.00 1.83; H2 0.91 -0.18 2.44; H3 -0.76 -0.74 2.22; C4 -0.53 1.41 1.90; H5 0.26 2.18 2.13; C6 -1.81 1.76 2.52; H7 -2.30 0.89 2.98; H8 -3.06 1.99 1.63; C9 -1.88 3.01 3.37; H10 -1.40 2.83 4.34; H11 -1.36 3.85 2.88; H12 -2.92 3.32 3.55; Mo(s) 1.56 -0.66 0.07; Mo(s) -1.16 -0.70 0.01; Mo(s) 0.70 1.97 0.00; Mo(s) -2.04 1.91 0.15"}}, "notes": ["No barrier was sought between the gas and its adsorbed state."], "run_times": ["a search for a fragment's poses with the learned potential PET-MAD (76 atoms): 486 s on 16 vCPUs (AMD EPYC).", "a search for a step's saddles with the learned potential PET-MAD (76 atoms): 730 s on 16 vCPUs (AMD EPYC).", "rev-vdW-DF2 search for a saddle and its ends in our DFT code, with the learned potential PET-MAD choosing the steps (76 atoms): 1,094 s on 16 vCPUs (AMD EPYC).", "rev-vdW-DF2 relaxation of a slab in our DFT code (64 atoms): 29 s on 16 vCPUs (AMD EPYC).", "rev-vdW-DF2 single point on a slab in our DFT code, with a search for lower electronic states, 3 runs (64 to 76 atoms): 20 to 311 s each on 16 vCPUs (AMD EPYC).", "r²SCAN+rVV10 single point on a slab in our DFT code, with a search for lower electronic states, 2 runs (64 to 76 atoms): 166 to 213 s each on 16 vCPUs (AMD EPYC).", "optB88-vdW single point on a slab in our DFT code, with a search for lower electronic states, 2 runs (64 to 76 atoms): 41 to 97 s each on 16 vCPUs (AMD EPYC).", "RPBE single point on a slab in our DFT code, with a search for lower electronic states, 2 runs (64 to 76 atoms): 45 to 69 s each on 16 vCPUs (AMD EPYC).", "searches for saddles and their ends with a learned potential, and not DFT (76 atoms): 23 s on one shared H100.", "rev-vdW-DF2 force constants of an adsorbate by finite differences in our DFT code, 2 runs (76 atoms): 593 to 1,034 s each on 16 vCPUs (AMD EPYC)."]}